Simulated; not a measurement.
{"material": "amorphous SiO₂/largely crystalline HfO₂ with an oxide layer of 50% Gd and 50% Ge", "family": "dipole layers between amorphous silica and largely crystalline hafnia", "design": {"dopant": "Ge", "codopant": "Gd", "share": 50}, "added_cations_1e14_per_cm2": {"Gd": 3.63, "Ge": 3.63}, "method": "Learned potentials made this structure. NEP89 quenched the two films, and PET-MAD relaxed them, and then, with every mass set to 25 u, melted the middle of the stack at 5000 K, held it at 3200 K for 4.5 ps, cooled it to 1400 K in 9 ps and then to 100 K, and relaxed it. r²SCAN in VASP at 420 eV (PAW, Γ point, dipole correction) then relaxed it for up to 12 steps, towards 0.12 eV/Å. Atoms tagged 0 stayed where the potentials put them, and those tagged 2 moved as one body. A threshold shift is the vacuum step of a blank, which is the same stack with a layer of HfO₂, less this stack's. The learned potential is poor for open 4f shells, so it melted Y in place of Gd, and only the DFT relaxation tells the two apart. There Gd is trivalent, with its 4f electrons held in the core, so their levels are left out of the gap. Our DFT code has no PAW file of Eu, Gd or Yb with 4f in the core, so VASP calculated these cells. The undoped ones are our DFT code's.", "check_against_measurements": "This method missed its check: for six elements, differences between mean shifts were 0.32 V off, where 0.25 was allowed and predicting no change gives 0.44. That supports a large change's direction, and not its size. The other quantities are unchecked. Measured with Gd alone, in other stacks: about −0.35 V from a cap of unknown dose, though +0.11 V without the gate's silicon overlayer (Caraveo-Frescas et al., Applied Physics Letters, 2012). No measured shift was compared for Ge.", "limits": "There is no silicon channel, gate metal or fixed charge, and the layer was put at the interface by hand. The potentials have no explicit long-range electrostatics. PET-MAD's energies favour large dipoles more than r²SCAN's do, so it probably exaggerates differences between layers. The slab's free faces can set its gap. The melt's height is fixed by an assumed volume for each oxide, which the added thickness mostly repeats.", "note": "This is one small glass. Its step scatters from glass to glass by 0.6 to 1.2 V, depending on the layer, so only the mean of many is a prediction. A state's shares are of its weight inside VASP's PAW spheres, and another division would give other shares.", "zero_of_the_shifts": "The blank only adds HfO₂ to HfO₂, which should shift nothing, yet its vacuum step lies 0.26 ± 0.05 V from that of the stack with no layer, for an unknown cause. So the zero of these shifts is unsure by about that much, and those from the blank were mostly more negative than the measured ones.", "threshold_shift_of_all_cells_V": {"mean": -0.28, "standard_error": 0.069, "cells": 125, "mean_from_the_stack_with_no_layer": -0.024}, "r2SCAN": {"vacuum_step_hafnia_less_silica_eV": -1.646, "slab_gap_eV": 3.907, "highest_filled_state_shares": {"Si": 0.0, "O": 0.95, "Hf": 0.01, "Gd": 0.03, "Ge": 0.01}, "lowest_empty_state_shares": {"Si": 0.0, "O": 0.31, "Hf": 0.39, "Gd": 0.09, "Ge": 0.2}, "threshold_shift_V": -0.496, "largest_force_left_eV_per_angstrom": 0.199, "dopants": {"Gd": {"effective_coordination_number": 5.72, "oxygen_bond_angstrom": 2.315, "share_of_its_oxygens_on_Si": 0.48, "share_of_its_oxygens_on_Hf": 0.38}, "Ge": {"effective_coordination_number": 4.12, "oxygen_bond_angstrom": 1.775, "share_of_its_oxygens_on_Si": 0.27, "share_of_its_oxygens_on_Hf": 0.47}}, "Si_O_Si_bridges": 41, "oxygens_on_one_Si": 14, "O_O_bonds": 0}, "structure_from_the_learned_potentials": {"cell_angstrom": [10.5, 10.5, 29.0], "elements": "Si Si O O O Si O Si Si O O Si O O Si O O O O O O Si O O Si Si Si Si O O O Si O O O O Si O Si O O O O O Si O O O Si O O Si O Si O O Si O O O Si O Si O O O O O Si O Si O Hf O Hf O O O O O O O O O Hf Hf Hf Hf O O O O O O O Hf Hf Hf O O O O O Hf Hf O O O O Hf O Hf O O O Hf O Hf Hf O Hf O O Hf O O O O Hf Hf Hf O Hf O O O O O Hf O Hf O O O O Gd O O O Gd O O O Ge O O Ge O O O Gd Ge O Gd Ge O", "tags": "1101001110111000010010110100001001100010000000110111110001011111001110111111111111212121212221121122212222212222121221221212122121211121211112221111111111111111111111", "positions_angstrom": [[1.87, 9.365, 13.501], [5.724, 7.541, 9.419], [6.332, 1.3, 5.106], [8.519, 5.28, 14.337], [5.314, 8.679, 8.314], [4.929, 1.329, 5.96], [1.155, 3.319, 11.317], [7.71, 3.64, 10.415], [4.526, 2.066, 13.397], [9.841, 3.925, 6.834], [5.866, 5.781, 12.474], [2.642, 4.351, 14.173], [8.618, 4.419, 11.511], [1.359, 10.039, 5.353], [8.41, 9.022, 7.301], [3.289, 8.158, 5.533], [5.456, 6.79, 6.33], [1.55, 7.882, 14.054], [3.045, 9.826, 7.546], [9.927, 9.384, 6.872], [4.478, 6.626, 9.913], [8.284, 3.799, 7.295], [2.331, 1.326, 10.185], [5.217, 1.286, 14.616], [10.483, 0.13, 5.998], [3.922, 9.184, 15.644], [7.74, 1.018, 5.881], [6.879, 6.454, 7.024], [4.402, 2.863, 6.04], [0.426, 1.409, 6.868], [5.187, 5.492, 16.84], [3.821, 6.833, 6.313], [3.861, 0.31, 5.27], [3.132, 2.838, 13.838], [2.324, 9.732, 11.947], [8.003, 7.577, 6.696], [0.567, 2.962, 7.26], [3.082, 6.84, 7.791], [0.943, 2.134, 10.208], [7.867, 2.301, 6.867], [8.279, 9.181, 8.893], [9.19, 0.723, 5.127], [6.716, 6.516, 8.644], [3.444, 5.372, 5.686], [4.472, 10.071, 8.319], [1.948, 3.514, 6.685], [5.602, 3.184, 12.933], [4.203, 10.234, 9.92], [2.856, 9.693, 5.916], [1.799, 5.025, 12.894], [6.158, 4.099, 10.506], [3.412, 5.804, 8.996], [6.538, 8.21, 10.645], [4.167, 6.229, 15.854], [8.104, 3.951, 8.887], [0.556, 2.949, 8.878], [3.469, 4.04, 6.636], [8.102, 0.523, 15.208], [7.447, 10.14, 6.663], [0.417, 10.148, 13.746], [5.349, 4.402, 11.876], [4.148, 1.109, 12.152], [2.218, 4.553, 11.364], [7.738, 2.049, 10.694], [3.98, 4.497, 8.141], [5.157, 0.792, 7.494], [2.156, 5.449, 9.998], [8.215, 10.034, 11.524], [3.232, 0.317, 11.09], [7.414, 4.981, 6.599], [8.108, 8.783, 10.483], [8.979, 7.594, 11.076], [5.743, 9.377, 18.635], [2.867, 2.226, 16.972], [7.57, 1.439, 19.7], [4.187, 7.875, 18.448], [2.736, 6.278, 16.643], [0.516, 2.767, 18.117], [9.372, 0.258, 19.668], [9.476, 2.811, 20.204], [6.043, 5.488, 19.549], [9.4, 3.655, 16.159], [2.392, 9.652, 23.885], [1.118, 0.274, 18.245], [2.39, 2.968, 22.359], [5.975, 3.995, 18.003], [5.889, 8.217, 22.365], [9.177, 9.266, 18.303], [4.14, 6.814, 21.879], [6.004, 2.811, 20.265], [9.391, 9.648, 23.89], [7.639, 9.336, 22.072], [2.389, 1.592, 23.832], [9.35, 8.047, 20.141], [5.127, 9.918, 16.53], [4.142, 0.303, 23.457], [2.479, 9.09, 18.566], [9.41, 4.104, 18.301], [2.39, 6.842, 23.835], [0.64, 9.335, 22.069], [0.643, 6.814, 21.878], [9.315, 1.803, 13.154], [0.64, 4.085, 22.067], [5.89, 2.969, 22.359], [7.641, 0.301, 23.458], [2.388, 4.4, 23.886], [7.638, 6.816, 21.879], [2.327, 5.614, 19.618], [4.139, 1.564, 21.875], [7.64, 5.552, 23.458], [0.642, 1.564, 21.874], [9.39, 2.968, 22.359], [9.259, 5.491, 19.82], [5.891, 4.397, 23.888], [7.835, 5.316, 17.428], [4.14, 5.552, 23.46], [7.641, 1.564, 21.875], [6.424, 1.177, 16.139], [0.641, 5.551, 23.457], [9.391, 6.839, 23.832], [0.506, 1.555, 19.843], [4.14, 4.086, 22.071], [2.239, 8.068, 20.271], [9.39, 8.218, 22.363], [2.352, 2.363, 20.188], [4.143, 9.338, 22.068], [9.39, 1.588, 23.828], [5.451, 1.944, 17.818], [2.391, 8.218, 22.362], [4.299, 1.873, 19.588], [0.641, 0.303, 23.455], [0.559, 8.132, 18.242], [4.202, 6.373, 19.799], [1.461, 4.259, 15.276], [5.89, 9.646, 23.893], [5.982, 0.255, 20.034], [9.391, 4.398, 23.886], [0.352, 5.56, 17.835], [7.616, 6.739, 19.767], [3.9, 5.256, 14.575], [0.554, 6.645, 19.675], [5.891, 1.586, 23.827], [7.641, 4.086, 22.069], [5.887, 6.837, 23.834], [4.119, 3.932, 18.836], [2.282, 4.337, 17.658], [9.868, 9.245, 16.276], [3.791, 10.465, 18.986], [7.778, 2.907, 18.338], [0.936, 7.367, 16.043], [7.517, 8.107, 18.265], [0.283, 1.445, 15.608], [3.23, 9.886, 14.342], [7.919, 4.534, 15.807], [10.33, 1.07, 10.623], [2.546, 8.99, 16.549], [8.888, 1.13, 11.608], [7.47, 0.092, 17.927], [5.907, 7.975, 20.267], [6.623, 3.348, 15.948], [10.177, 3.532, 14.054], [1.334, 1.533, 16.975], [3.781, 4.215, 11.468], [7.91, 6.238, 12.335], [9.774, 0.06, 15.037], [4.555, 7.712, 15.334]]}, "structure_after_r2SCAN": {"cell_angstrom": [10.5, 10.5, 29.0], "elements": "Si Si O O O Si O Si Si O O Si O O Si O O O O O O Si O O Si Si Si Si O O O Si O O O O Si O Si O O O O O Si O O O Si O O Si O Si O O Si O O O Si O Si O O O O O Si O Si O Hf O Hf O O O O O O O O O Hf Hf Hf Hf O O O O O O O Hf Hf Hf O O O O O Hf Hf O O O O Hf O Hf O O O Hf O Hf Hf O Hf O O Hf O O O O Hf Hf Hf O Hf O O O O O Hf O Hf O O O O Gd O O O Gd O O O Ge O O Ge O O O Gd Ge O Gd Ge O", "tags": "1101001110111000010010110100001001100010000000110111110001011111001110111111111111212121212221121122212222212222121221221212122121211121211112221111111111111111111111", "positions_angstrom": [[1.78, 9.571, 13.338], [5.716, 7.539, 9.408], [6.332, 1.3, 5.106], [8.384, 5.594, 14.066], [5.314, 8.679, 8.314], [4.929, 1.329, 5.96], [1.275, 3.251, 11.294], [7.828, 3.691, 10.448], [4.403, 2.261, 13.274], [9.841, 3.925, 6.834], [5.674, 6.005, 12.565], [2.528, 4.609, 14.053], [8.876, 4.335, 11.527], [1.359, 10.039, 5.353], [8.41, 9.022, 7.301], [3.289, 8.158, 5.533], [5.456, 6.79, 6.33], [1.548, 8.079, 13.884], [3.045, 9.826, 7.546], [9.927, 9.384, 6.872], [4.468, 6.629, 9.9], [8.284, 3.799, 7.295], [2.29, 1.264, 9.973], [5.077, 1.485, 14.487], [10.483, 0.13, 5.998], [3.786, 9.57, 15.465], [7.74, 1.018, 5.881], [6.879, 6.454, 7.024], [4.402, 2.863, 6.04], [0.426, 1.409, 6.868], [5.052, 5.942, 16.617], [3.821, 6.833, 6.313], [3.861, 0.31, 5.27], [3.069, 3.111, 13.731], [2.278, 9.817, 11.786], [8.003, 7.577, 6.696], [0.567, 2.962, 7.26], [3.082, 6.84, 7.791], [0.952, 2.112, 10.17], [7.867, 2.301, 6.867], [8.279, 9.181, 8.893], [9.19, 0.723, 5.127], [6.716, 6.516, 8.644], [3.444, 5.372, 5.686], [4.472, 10.071, 8.319], [1.948, 3.514, 6.685], [5.547, 3.319, 12.816], [4.27, 10.273, 9.917], [2.856, 9.693, 5.916], [1.722, 5.175, 12.703], [6.44, 4.51, 10.703], [3.398, 5.804, 8.98], [6.592, 8.134, 10.642], [4.002, 6.632, 15.628], [8.104, 3.951, 8.887], [0.556, 2.949, 8.878], [3.469, 4.04, 6.636], [7.964, 1.026, 15.154], [7.447, 10.14, 6.663], [0.322, 10.312, 13.576], [5.3, 4.624, 11.896], [3.997, 1.328, 12.021], [2.208, 4.587, 11.255], [7.642, 2.116, 10.734], [3.98, 4.497, 8.141], [5.157, 0.792, 7.494], [2.079, 5.45, 9.883], [8.122, 10.075, 11.489], [3.212, 0.385, 10.983], [7.414, 4.981, 6.599], [8.135, 8.805, 10.468], [9.078, 7.681, 11.06], [5.542, 9.865, 18.44], [2.743, 2.655, 16.908], [7.35, 1.944, 19.455], [3.986, 8.34, 18.276], [2.576, 6.696, 16.421], [0.292, 3.231, 17.827], [9.174, 0.82, 19.39], [9.335, 3.387, 19.937], [5.958, 6.01, 19.29], [9.237, 4.034, 15.91], [2.211, 10.226, 23.597], [0.921, 0.756, 18.007], [2.208, 3.542, 22.072], [5.833, 4.498, 17.798], [5.708, 8.79, 22.077], [9.009, 9.812, 18.025], [3.959, 7.387, 21.591], [5.812, 3.34, 19.996], [9.21, 10.222, 23.602], [7.458, 9.909, 21.784], [2.208, 2.165, 23.544], [9.177, 8.606, 19.894], [4.954, 10.3, 16.401], [3.961, 0.876, 23.169], [2.291, 9.594, 18.327], [9.234, 4.61, 18.038], [2.209, 7.416, 23.547], [0.459, 9.909, 21.781], [0.462, 7.388, 21.59], [9.25, 1.792, 13.145], [0.459, 4.659, 21.779], [5.709, 3.542, 22.072], [7.46, 0.875, 23.17], [2.206, 4.974, 23.598], [7.457, 7.389, 21.591], [2.142, 6.178, 19.429], [3.958, 2.138, 21.588], [7.459, 6.125, 23.17], [0.461, 2.137, 21.586], [9.209, 3.541, 22.071], [9.072, 6.045, 19.528], [5.71, 4.97, 23.601], [7.682, 5.755, 17.117], [3.958, 6.126, 23.172], [7.46, 2.137, 21.587], [6.281, 1.615, 16.004], [0.46, 6.125, 23.169], [9.209, 7.412, 23.544], [0.305, 2.081, 19.571], [3.959, 4.66, 21.783], [1.968, 8.664, 20.031], [9.209, 8.791, 22.076], [2.153, 2.942, 19.894], [3.962, 9.912, 21.78], [9.209, 2.161, 23.54], [5.268, 2.466, 17.629], [2.21, 8.792, 22.074], [4.091, 2.373, 19.324], [0.46, 0.876, 23.168], [0.366, 8.635, 18.001], [4.069, 6.793, 19.54], [1.316, 4.54, 15.111], [5.708, 10.22, 23.606], [5.759, 0.785, 19.814], [9.21, 4.972, 23.599], [0.188, 6.041, 17.61], [7.471, 7.301, 19.514], [3.74, 5.575, 14.416], [0.37, 7.186, 19.439], [5.71, 2.16, 23.539], [7.46, 4.66, 21.782], [5.706, 7.411, 23.546], [3.99, 4.567, 18.677], [2.112, 4.797, 17.505], [9.692, 9.768, 16.044], [3.598, 10.965, 18.764], [7.614, 3.398, 18.103], [0.719, 7.769, 15.85], [7.373, 8.629, 17.999], [0.263, 1.868, 15.27], [3.086, 10.239, 14.155], [7.746, 4.892, 15.539], [10.281, 1.121, 10.62], [2.392, 9.383, 16.344], [8.827, 1.147, 11.566], [7.237, 0.597, 17.75], [5.758, 8.497, 20.011], [6.429, 3.744, 15.721], [10.059, 3.832, 13.785], [1.179, 2.016, 16.732], [3.808, 4.362, 11.297], [7.761, 6.256, 12.037], [9.626, 0.546, 14.712], [4.417, 8.107, 15.118]]}, "run_times": ["melt and quench of 2 cells with the learned potential PET-MAD, 64 runs (166 atoms): 2,104 to 4,694 s each on 4 vCPUs (AMD EPYC, Intel Xeon).", "r²SCAN relaxation in VASP, 128 runs (166 atoms): 551 to 18,823 s each on 16 vCPUs (AMD EPYC, Intel Xeon).", "HSE06 single point in VASP, 4 runs (166 atoms): 1,430 to 2,333 s each on 16 vCPUs (AMD EPYC, Intel Xeon)."]}